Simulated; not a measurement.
{"formula": "AgPtH2Cl8", "space_group": "C2/m", "property": "effective masses", "method": {"name": "r²SCAN+rVV10 without spin–orbit coupling or phonons, as the bare bands' conductivity masses, averaged over each edge's carriers at 300 K", "program": "The DFT code and BoltzTraP2 26.3.1", "known_error": "We have no test on magnets, whose masses depend strongly on the functional."}, "notes": ["A carrier's mass is the harmonic mean over directions.", "The distance to the next band is the least at one k-point, among the states within 0.1 eV of the edge.", "The moments are held in their order, which a real crystal may have lost at 300 K. Another order, even of nearly the same energy, can halve or double a heavy mass.", "Values are capped at 50 mₑ. A heavier mass is only rough, and the interpolation's noise can make it far too light.", "The remaining notes are on the crystal's structure and ground state.", "Without a U, the gap in r²SCAN+rVV10 of a compound with moments on an open d shell can be several times too narrow.", "r²SCAN+rVV10 can choose the wrong magnetic order, or give one to a crystal that really has none."], "caution": "Some of these results are doubtful; see the notes after them.", "structure": {"cell": {"a": 9.623, "b": 7.772, "c": 7.045, "beta": 91.72}, "sites": [["Ag", "2a", 0, 0, 0], ["Pt", "2c", 0, 0, 0.5], ["H", "4i", 0.2855, 0, 0.8002], ["Cl", "4i", 0.2428, 0, 0.5053], ["Cl", "4i", 0.3008, 0, 0.9873], ["Cl", "8j", 0.0016, 0.2105, 0.7348]], "relaxed_in": "r²SCAN+rVV10", "starting_structure": "a calculated one from the Alexandria database"}, "values": {"electron_mass_mₑ": 2.6, "electron_masses_by_direction_mₑ": {"along c": 1.1, "along b": 5.8, "along a": 12}, "electron_density_of_states_mass_mₑ": 4.1, "effective_density_of_conduction_states_at_300_K_per_cm3": 2.1e+20, "distance_to_the_next_conduction_band_of_its_spin_eV": 1.49, "hole_mass_mₑ": 2.7, "hole_masses_by_direction_mₑ": {"along b": 1.5, "along a": 2.1, "normal to the ab plane": "over 50"}, "hole_density_of_states_mass_mₑ": 4.4, "effective_density_of_valence_states_at_300_K_per_cm3": 2.3e+20, "distance_to_the_next_valence_band_of_its_spin_eV": 0.15}, "ground_state": {"method": "r²SCAN+rVV10", "program": "dft", "energy_above_hull_meV_per_atom": 10, "magnetic_order": "antiferromagnetic"}, "notes_on_the_results": {"notes": ["Holes: 1.52 mₑ along b, 2.14 along a and 410 normal to the ab plane, with a harmonic mean of 2.66. Their density-of-states mass, with all bands and valleys, is 4.43 mₑ. At the edge's own wavevector, the next band of its spin lies 0.44 eV lower. Among the states within 0.1 eV of the edge, that vertical distance falls to about 0.15 eV.", "The gap of these bands, 0.16 eV, is well under HSE06's, 1.13, so their edges may be other states than the real ones, or have other shapes.", "The magnetic cell is twice as large as the crystal's primitive cell. That folds the bands, so the next band can be the same one, brought from another wavevector.", "The remaining notes are on the crystal's structure and ground state.", "The crystal's relaxation began in space group P-1 with 12 atoms in the primitive cell, and ended within 0.03 Å of the higher symmetry of space group C2/m."]}, "run_times": {"this_property": ["r²SCAN+rVV10 single point with band energies, 5 runs (24 atoms, 192 k-points, spin-polarised): from 1.8 min (bands at 76 k-points) to 4.4 min (bands at 320 k-points) on 16 vCPUs, summing to 16 min.", "BoltzTraP2, band interpolation and Boltzmann transport (24 atoms, 12 bands, 596 irreducible k-points): 8 s on 4 vCPUs (Intel Xeon).", "Together these used 4.3 vCPU-hours."]}}